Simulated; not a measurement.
{"formula": "Au2BiSb2", "space_group": "R-3m", "property": "optical response and colour of a metal", "method": {"name": "r²SCAN+rVV10", "program": "dft", "known_error": "In our tests on 21 metals, its reflectance near 633 nm missed the measured one by 4 percentage points in the median, but by 19 to 28 in copper, TiN and AuAl₂, and in an earlier test by 38 in VN."}, "notes": ["The spectrum is that of independent particles, without local fields or spin–orbit coupling. The free electrons' damping isn't calculated, but taken as 0.1 eV. The transitions between bands are smeared by 0.1 eV, and their lifetimes, which would smooth peaks and dips, are left out.", "A reflectance is a flat surface's at normal incidence, and the colour is that of its mirror reflection in daylight. They and ε are means over polarisations. The film is free-standing and has that mean ε, and the sunlight is AM1.5G. The sphere is far smaller than the wavelength, and a value for a range is a mean over photon energy. The dip is the lowest clear local minimum from 390 to 750 nm, and its place is only rough.", "r²SCAN+rVV10 puts the filled d bands of Au too high, so any transitions from them begin too low, in a true metal by some tenths of an eV.", "The lowest plasmon is taken as the first energy at which ε₁ rises through zero with an ε₂ under 2, or under 5 if that zero is sharp. The strongest peak of energy loss can lie far higher. Over 8 eV ε₁ often grazes zero, so the plasmon can be many eV wide, and another zero could have counted. Its energy hasn't been tested against measurement."], "structure": {"cell": {"a": 4.409, "c": 24.145}, "sites": [["Au", "6c", 0, 0, 0.2624], ["Bi", "3a", 0, 0, 0], ["Sb", "6c", 0, 0, 0.441]], "relaxed_in": "r²SCAN+rVV10", "starting_structure": "a calculated one from the Alexandria database"}, "values": {"unscreened_plasma_energy_of_free_electrons_eV": 5.63, "least_unscreened_plasma_energy_over_polarisations_eV": 5.33, "polarisation_of_plasmon_and_onset": "none, as they are those of the mean ε", "lowest_plasmon_eV": 11.48, "interband_onset_eV": null, "reflectance_percent": {"450 nm": 61, "550 nm": 58, "633 nm": 63, "650 nm": 63}, "permittivity_at_633_nm": {"ε1": -7.5, "ε2": 22}, "dip_in_reflectance": {"wavelength_nm": 530, "reflectance_percent": 57}, "interband_ε2": {"0.5 eV": 81, "0.75 eV": 49, "1 eV": 30, "1.25 eV": 26, "1.5 eV": 24, "2 eV": 21, "3 eV": 13, "5 eV": 5.5}, "plasmonic_quality_−ε1/ε2_at_633_nm": 0.34, "colour_CIELAB": {"L*": 82, "a*": 4, "b*": -2, "C*": 4}, "sunlight_absorbed_by_an_opaque_piece_percent": 33, "daylight_through_a_10_nm_film_percent": 21, "width_of_hyperbolic_range_eV": 0.0, "absorption_of_a_small_sphere_in_water_um2_per_um3": {"400 to 700 nm": 15, "700 to 1350 nm": 4.6}, "mean_interband_ε2_from_800_to_2500_nm": 38}, "ground_state": {"method": "r²SCAN+rVV10", "program": "dft", "energy_above_hull_meV_per_atom": 60, "magnetic_order": "none"}, "notes_on_the_results": {"notes": ["The free electrons' plasma energy is 5.63 eV (5.8 across c and 5.3 along c). With the transitions between bands, the lowest plasmon lies at 11.48 eV, where the mean ε₁ rises through zero and ε₂, with the free electrons' part, is 1.4.", "The mean ε₂ of the transitions between bands is already over 1 at 0.3 eV, the lowest energy that is looked at, so no onset is given. A clear window, in which it stays under 1 just above the plasmon, is looked for only where the plasmon lies under 5 eV.", "The absorption of a small sphere of it in water has no strong, clear peak between 0.5 and 5 eV, but rises to 108 μm² per μm³ by 5 eV. The sphere's plasmon needs ε₁ near −3.5 and a small ε₂.", "From 0.98 eV to 1.38 eV, ε₁ is negative for one polarisation and positive for another. But to count as hyperbolic it has to be larger in size than ε₂ in both, and no such range is 0.05 eV wide. Within that stretch it comes nearest at 1.08 eV, where ε is −36 + 28i across c and 5.0 + 38i along c."]}, "run_times": {"this_property": ["r²SCAN+rVV10 single point with independent-particle optics (5 atoms, 500 k-points, 81 bands, k·p interpolation between the k-points): 65 s on 4 vCPUs (AMD EPYC)."]}}